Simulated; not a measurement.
{"material": "monolayer h-BN on VSe₂", "family": "monolayer boron nitride on conductors", "design": {"channel": "h-BN", "contact": "VSe2", "face": null}, "system": "monolayer h-BN on VSe₂", "channel": "h-BN", "contact": "VSe₂", "contact_structure": "1T", "contact_face": "(0001)", "method": "One unstrained sheet on a slab of the contact, relaxed in r²SCAN+rVV10 by our DFT code, with 0.1 eV of Gaussian smearing, from a structure that the learned potential PET-MAD had chosen and relaxed. The free sheet's HSE06 band edges, with spin–orbit shifts from r²SCAN in VASP, are placed by the electrostatic potential at the sheet's innermost atoms. The values are the cells' weighted mean.", "check_against_measurements": {"summary": "Against published spectra on nine clean conductors (graphite, and faces of Cu, Ni, Pt, Ir, Rh and Ru, such as those of Fernandez et al.), the hole barriers were all too low, by 0.49 eV on average. The change from one contact to another was 0.40 eV off (root mean square), against 0.93 for predicting no change, or 0.39 against 0.52 without Ni. Rh counts at the upper of its two bands, and Ru at an upper band that was read by eye from a figure of Brugger et al. (2008). With the value that they state, the change is 1.14 eV off, against 1.44. A tenth measured contact gave no result. The other properties, the metallic compounds and the layered conductors but graphite weren't compared. These figures are from single relaxations, with no second start close to the contact.", "properties": {"hole barrier": {"bar": "missed, with an error in a change of 1.14 eV if Ru counts at its source's own value, against a bar of 0.40 and 1.44 for predicting no change, though the least resolved change rests on the 0.40 eV that its upper band gives", "least_change_taken_as_resolved": "0.4 eV"}}}, "known_limit": "A grown sheet's large moiré, with its tightly and loosely bound regions, isn't represented. Free h-BN's calculated conduction edge lies at Γ and near the vacuum level, so it is probably a diffuse state outside the sheet, which a contact would move. It was shifted rigidly all the same. The barrier to the sheet's own band at K is about 0.5 eV higher. The relaxation finds one minimum, from a learned potential's choice, though the sheet may have both a close one and a distant one.", "limits": "This is an ideal, clean and static contact to an undoped sheet, unlike a metal that is evaporated straight onto one. The free sheet's edges are moved rigidly, which leaves out the contact's screening of the gap and the mixing of their states. Barriers read from transistors can be far lower. Only pure Fe, Co and Ni have spin, and no charge density wave is looked for. The sheet can shift one thin slab's work function by up to about 0.3 eV.", "definitions": "The electron barrier is the sheet's conduction edge less the Fermi level, and the hole barrier the Fermi level less its valence edge. The spacing is between the two facing planes of atoms. The work of separation parts the two without letting either relax.", "free_sheet": {"structure": "honeycomb", "lattice_A": [2.499, 2.499], "ionisation_energy_eV": 6.576, "electron_affinity_eV": 0.955}, "values": {"electron_barrier_eV": 4.043, "hole_barrier_eV": 1.578, "work_function_of_slab_underside_eV": 5.226, "vacuum_level_change_on_adding_sheet_eV": -0.179, "rigid_work_of_separation_J_per_m2": 0.283, "spacing_between_outer_planes_A": 3.47}, "cells": [{"contact_thickness": "2 layers", "contact_strains": [0.0001, 0.0001], "area_A2": 86.56, "weight": 1, "values": {"electron_barrier_eV": 4.043, "hole_barrier_eV": 1.578, "work_function_of_slab_underside_eV": 5.226, "vacuum_level_change_on_adding_sheet_eV": -0.179, "rigid_work_of_separation_J_per_m2": 0.283, "spacing_between_outer_planes_A": 3.47}, "largest_force_eV_per_A": 0.023, "structure_from_learned_potential": {"cell_A": [[9.998, 0.0, 0.0], [-4.999, 8.658, 0.0], [0.0, 0.0, 26.853]], "symbols": ["B", "N", "B", "N", "B", "N", "B", "N", "B", "N", "B", "N", "B", "N", "B", "N", "B", "N", "B", "N", "B", "N", "B", "N", "B", "N", "B", "N", "B", "N", "B", "N", "Se", "Se", "Se", "Se", "Se", "Se", "Se", "Se", "Se", "V", "V", "V", "V", "V", "V", "V", "V", "V", "Se", "Se", "Se", "Se", "Se", "Se", "Se", "Se", "Se", "Se", "Se", "Se", "Se", "Se", "Se", "Se", "Se", "Se", "V", "V", "V", "V", "V", "V", "V", "V", "V", "Se", "Se", "Se", "Se", "Se", "Se", "Se", "Se", "Se"], "positions_A": [[8.173, 0.024, 19.799], [8.173, 1.467, 19.777], [6.923, 2.189, 19.772], [6.923, 3.633, 19.771], [5.673, 4.354, 19.793], [5.673, 5.797, 19.807], [4.424, 6.518, 19.822], [4.424, 7.961, 19.809], [10.672, 0.024, 19.781], [10.673, 1.468, 19.779], [9.423, 2.189, 19.778], [9.424, 3.633, 19.786], [8.174, 4.354, 19.777], [8.174, 5.797, 19.782], [6.923, 6.518, 19.782], [6.923, 7.961, 19.773], [13.172, 0.024, 19.77], [13.172, 1.468, 19.778], [11.922, 2.19, 19.787], [11.923, 3.633, 19.819], [10.674, 4.354, 19.809], [10.674, 5.797, 19.826], [9.424, 6.518, 19.794], [9.423, 7.961, 19.784], [15.672, 0.024, 19.789], [15.671, 1.467, 19.777], [14.422, 2.19, 19.784], [14.421, 3.633, 19.809], [13.172, 4.354, 19.826], [13.172, 5.797, 19.853], [11.923, 6.518, 19.832], [11.923, 7.961, 19.818], [6.644, 0.013, 16.384], [4.982, 2.89, 16.382], [3.313, 0.008, 16.371], [3.314, 5.78, 16.392], [1.646, 2.888, 16.382], [-0.015, 0.012, 16.38], [-0.025, 5.782, 16.384], [8.312, 2.894, 16.383], [6.65, 5.782, 16.38], [4.982, 0.968, 14.822], [3.315, 3.853, 14.836], [1.65, 0.967, 14.82], [1.648, 6.74, 14.838], [-0.017, 3.854, 14.832], [8.314, 0.968, 14.83], [-1.684, 6.741, 14.821], [6.648, 3.854, 14.829], [4.982, 6.74, 14.833], [-0.013, 7.702, 13.272], [3.316, 1.936, 13.271], [-3.353, 7.702, 13.269], [1.65, 4.82, 13.281], [-0.019, 1.934, 13.273], [3.314, 7.703, 13.28], [-1.683, 4.816, 13.273], [6.65, 1.933, 13.273], [4.98, 4.819, 13.279], [6.665, 0.0, 10.106], [4.999, 2.886, 10.106], [3.333, 0.0, 10.106], [3.333, 5.772, 10.106], [1.666, 2.886, 10.106], [0.0, 0.0, 10.106], [0.0, 5.772, 10.106], [8.331, 2.886, 10.106], [6.665, 5.772, 10.106], [4.999, 0.962, 8.558], [3.333, 3.848, 8.558], [1.666, 0.962, 8.558], [1.666, 6.734, 8.558], [0.0, 3.848, 8.558], [8.331, 0.962, 8.558], [-1.666, 6.734, 8.558], [6.665, 3.848, 8.558], [4.999, 6.734, 8.558], [0.0, 7.696, 7.0], [3.333, 1.924, 7.0], [-3.333, 7.696, 7.0], [1.666, 4.81, 7.0], [0.0, 1.924, 7.0], [3.333, 7.696, 7.0], [-1.666, 4.81, 7.0], [6.665, 1.924, 7.0], [4.999, 4.81, 7.0]]}, "structure_after_dft": {"cell_A": [[9.998, 0.0, 0.0], [-4.999, 8.658, 0.0], [0.0, 0.0, 26.853]], "symbols": ["B", "N", "B", "N", "B", "N", "B", "N", "B", "N", "B", "N", "B", "N", "B", "N", "B", "N", "B", "N", "B", "N", "B", "N", "B", "N", "B", "N", "B", "N", "B", "N", "Se", "Se", "Se", "Se", "Se", "Se", "Se", "Se", "Se", "V", "V", "V", "V", "V", "V", "V", "V", "V", "Se", "Se", "Se", "Se", "Se", "Se", "Se", "Se", "Se", "Se", "Se", "Se", "Se", "Se", "Se", "Se", "Se", "Se", "V", "V", "V", "V", "V", "V", "V", "V", "V", "Se", "Se", "Se", "Se", "Se", "Se", "Se", "Se", "Se"], "positions_A": [[8.176, 0.026, 19.813], [8.176, 1.468, 19.776], [6.926, 2.19, 19.77], [6.926, 3.634, 19.769], [5.676, 4.355, 19.802], [5.676, 5.798, 19.818], [4.426, 6.519, 19.845], [4.426, 7.962, 19.825], [10.674, 0.026, 19.786], [10.675, 1.469, 19.777], [9.425, 2.191, 19.774], [9.426, 3.634, 19.782], [8.176, 4.355, 19.773], [8.176, 5.798, 19.78], [6.925, 6.519, 19.785], [6.926, 7.962, 19.774], [13.175, 0.026, 19.77], [13.174, 1.47, 19.778], [11.925, 2.191, 19.792], [11.925, 3.634, 19.835], [10.675, 4.356, 19.822], [10.676, 5.798, 19.844], [9.426, 6.519, 19.8], [9.426, 7.962, 19.788], [15.675, 0.026, 19.798], [15.674, 1.469, 19.777], [14.424, 2.191, 19.788], [14.424, 3.634, 19.822], [13.174, 4.356, 19.85], [13.174, 5.798, 19.881], [11.925, 6.52, 19.86], [11.925, 7.962, 19.838], [6.649, 0.01, 16.333], [4.986, 2.89, 16.333], [3.317, 0.006, 16.331], [3.318, 5.778, 16.336], [1.65, 2.889, 16.332], [-0.013, 0.009, 16.332], [-0.019, 5.778, 16.332], [8.316, 2.892, 16.332], [6.653, 5.778, 16.332], [4.983, 0.968, 14.77], [3.317, 3.854, 14.774], [1.652, 0.968, 14.77], [1.65, 6.741, 14.774], [-0.016, 3.854, 14.77], [8.317, 0.969, 14.77], [-1.682, 6.742, 14.77], [6.65, 3.854, 14.77], [4.984, 6.741, 14.774], [-0.014, 7.701, 13.228], [3.318, 1.931, 13.228], [-3.349, 7.701, 13.227], [1.652, 4.816, 13.23], [-0.015, 1.93, 13.227], [3.317, 7.7, 13.23], [-1.681, 4.815, 13.227], [6.65, 1.929, 13.227], [4.983, 4.816, 13.229], [6.665, 0.0, 10.147], [4.999, 2.886, 10.147], [3.333, 0.0, 10.147], [3.333, 5.772, 10.147], [1.666, 2.886, 10.147], [0.0, 0.0, 10.147], [0.0, 5.772, 10.147], [8.331, 2.886, 10.147], [6.665, 5.772, 10.147], [4.999, 0.962, 8.603], [3.333, 3.848, 8.603], [1.666, 0.962, 8.603], [1.666, 6.734, 8.603], [0.0, 3.848, 8.603], [8.331, 0.962, 8.603], [-1.666, 6.734, 8.603], [6.665, 3.848, 8.603], [4.999, 6.734, 8.603], [0.0, 7.696, 7.041], [3.333, 1.924, 7.041], [-3.333, 7.696, 7.041], [1.666, 4.81, 7.041], [0.0, 1.924, 7.041], [3.333, 7.696, 7.041], [-1.666, 4.81, 7.041], [6.665, 1.924, 7.041], [4.999, 4.81, 7.041]]}}], "run_times": ["starting structure from the learned potential PET-MAD (86 atoms): 28 s on 16 vCPUs (AMD EPYC).", "r²SCAN+rVV10 relaxation in our DFT code (86 atoms): 260 s on 16 vCPUs (Intel Xeon).", "r²SCAN+rVV10 single point in our DFT code (86 atoms): 80 s on 60 vCPUs (AMD EPYC).", "r²SCAN+rVV10 single points on the whole and its two parts in our DFT code (86 atoms): 92 s on 16 vCPUs (AMD EPYC)."]}